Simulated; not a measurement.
{"formula": "Sr2AgFe2N3", "space_group": "C2/c", "property": "band gap and magnetic moments under pressure", "method": {"name": "r²SCAN, from cells of slightly less and more volume with the shape and atoms relaxed, at 0 K", "program": "dft", "known_error": "In our tests of r²SCAN on nine mostly stiff crystals without moments, the gap's dE/d ln V was on average 1.0 eV from the measured one and its dE/dP 7 meV per GPa, though a soft crystal's error per GPa can be many times that, and those tests say nothing of a magnet's slopes."}, "notes": ["The remaining notes are on the crystal's structure and ground state.", "r²SCAN can choose the wrong magnetic order, or give one to a crystal that really has none.", "r²SCAN puts the magnetic metals Cr, Fe and Co too low in energy beside many of their compounds, so this crystal's energy above the hull may be too high."], "caution": "Some of these results are doubtful; see the notes after them.", "values": {"gap_slope_with_pressure_meV_per_GPa": -13.2, "gap_slope_with_log_volume_eV": 1.07, "least_direct_gap_slope_with_log_volume_eV": 0.78, "log_moment_slope_with_log_volume": 0.65, "hydrostatic_bulk_modulus_GPa": 81.4}, "structure": {"cell": {"a": 6.74, "b": 11.357, "c": 6.721, "beta": 90.94}, "sites": [["Ag", "4e", 0, 0.1829, 0.25], ["Sr", "8f", 0.2515, 0.4326, 0.102], ["Fe", "8f", 0.1287, 0.297, 0.6069], ["N", "4e", 0, 0.5868, 0.25], ["N", "8f", 0.15, 0.136, 0.5338]], "relaxed_in": "r²SCAN", "starting_structure": "a calculated one from the Open Quantum Materials Database"}, "ground_state": {"method": "r²SCAN", "program": "dft", "energy_above_hull_meV_per_atom": 18, "band_gap_eV": 0.55, "magnetic_order": "antiferromagnetic"}, "notes_on_the_results": {"notes": ["With 2% less and more volume (steps of 0.02 in ln V), and the shape and atoms relaxed, in the same magnetic order, the pressure changes by +1.71 and −1.55 GPa, which is a bulk modulus of 81.4 GPa. Each 1% of volume changes a by 0.42%, b by 0.28% and c by 0.31%, and the angles too.", "The r²SCAN gap changes by −21 meV when squeezed and by +22 meV when stretched, so dE/d ln V is 1.07 eV and dE/dP is −13.2 meV per GPa.", "The least direct gap changes by −15 meV when squeezed and by +16 meV when stretched, so its dE/d ln V is 0.78 eV and its dE/dP is −9.6 meV per GPa.", "The integral of the spin density's size, which is 0.79 μB per atom, changes by −1.32% when squeezed and by +1.28% when stretched, so d ln m/d ln V is 0.65.", "A slope of under 1 eV in the volume is within the method's error, so even its sign is unsure.", "The remaining notes are on the crystal's structure and ground state.", "Without a U, the gap in r²SCAN of a compound with moments on an open d shell can be several times too narrow."]}, "run_times": {"this_property": ["r²SCAN relaxation in a fixed cell, 9 runs (32 atoms, 96 k-points, spin-polarised): from 56 s (1 step) to 2.3 min (5 steps) on 16 vCPUs (AMD EPYC), summing to 14 min.", "r²SCAN single point with band energies, 3 runs (32 atoms, 96 k-points, bands at 83 k-points, spin-polarised): 91 to 97 s each on 16 vCPUs (AMD EPYC), summing to 4.8 min.", "Together these used 5.1 vCPU-hours."]}}